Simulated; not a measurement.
{"formula": "Nb5B6", "space_group": "Cmmm", "property": "Bader charges", "method": {"name": "r²SCAN, with Bader's analysis of the density", "program": "our DFT code", "known_error": "In our tests on over 100 crystals, our DFT code's and VASP's mean charges of an element differed by 0.01 e in the median, and by about 0.3 e at most, in perchlorates, where our DFT code's match a calculation with all the electrons."}, "notes": ["Sites are numbered by element in the order of the structure's list, and are given only where an element's atoms differ by 0.05 e or more.", "A Bader charge is not an oxidation state: in a salt it's usually smaller, and in an alloy it also counts how the atoms share the space.", "Our own script averages the atoms' charges, and gives any maximum of the density on a bond between two like atoms of a non-metal or metalloid to those atoms.", "Electrons between the atoms, as in an electride, count as an atom's unless the density has a maximum there."], "structure": {"cell": {"a": 3.155, "b": 22.804, "c": 3.304}, "sites": [["Nb", "2a", 0, 0, 0], ["Nb", "4i", 0, 0.3858, 0], ["Nb", "4j", 0, 0.1943, 0.5], ["B", "4i", 0, 0.2726, 0], ["B", "4j", 0, 0.0818, 0.5], ["B", "4j", 0, 0.4604, 0.5]], "relaxed_in": "r²SCAN", "starting_structure": "a calculated one from the Materials Project"}, "values": {"mean_charges_e": {"Nb": 1.16, "B": -0.96}, "charges_of_unlike_sites_e": {"Nb1": 1.44, "Nb2": 1.07, "Nb3": 1.1, "B1": -1.08, "B2": -0.99, "B3": -0.81}, "mean_basin_volumes_Å3": {"Nb": 12.6, "B": 9.3}}, "ground_state": {"method": "r²SCAN", "program": "our DFT code", "energy_above_hull_meV_per_atom": 0, "magnetic_order": "none"}, "run_times": {"this_property": ["Our DFT code, r²SCAN single point with Bader charges (11 atoms, 880 k-points): 11 s on 16 vCPUs (AMD EPYC)."]}}